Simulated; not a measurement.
{"formula": "Y8GeP3S4", "space_group": "R-3m", "property": "optical response and colour of a metal", "method": {"name": "r²SCAN", "program": "dft", "known_error": "In our tests on 21 metals, its reflectance near 633 nm missed the measured one by 4 percentage points in the median, but by 19 to 28 in copper, TiN and AuAl₂, and in an earlier test by 38 in VN."}, "notes": ["The spectrum is that of independent particles, without local fields or spin–orbit coupling. The free electrons' damping isn't calculated, but taken as 0.1 eV. The transitions between bands are smeared by 0.1 eV, and their lifetimes, which would smooth peaks and dips, are left out.", "A reflectance is a flat surface's at normal incidence, and the colour is that of its mirror reflection in daylight. They and ε are means over polarisations. The film is free-standing and has that mean ε, and the sunlight is AM1.5G. The sphere is far smaller than the wavelength, and a value for a range is a mean over photon energy.", "The lowest plasmon is taken as the first energy at which ε₁ rises through zero with an ε₂ under 2, or under 5 if that zero is sharp. The strongest peak of energy loss can lie far higher."], "structure": {"cell": {"a": 7.982, "c": 19.531}, "sites": [["Y", "6c", 0, 0, 0.2531], ["Y", "18h", 0.166, 0.834, 0.5856], ["Ge", "3a", 0, 0, 0], ["P", "9e", 0.5, 0, 0], ["S", "3b", 0, 0, 0.5], ["S", "9d", 0.5, 0, 0.5]], "relaxed_in": "r²SCAN", "starting_structure": "a calculated one from the Alexandria database"}, "values": {"unscreened_plasma_energy_of_free_electrons_eV": 4.52, "least_unscreened_plasma_energy_over_polarisations_eV": 4.43, "polarisation_of_plasmon_and_onset": "none, as they are those of the mean ε", "lowest_plasmon_eV": 1.4, "interband_onset_eV": null, "width_of_clear_window_above_plasmon_eV": 0.0, "reflectance_percent": {"450 nm": 26, "550 nm": 24, "633 nm": 23, "650 nm": 23}, "permittivity_at_633_nm": {"ε1": 3.7, "ε2": 4.7}, "interband_ε2": {"0.5 eV": 3.0, "0.75 eV": 1.1, "1 eV": 0.73, "1.25 eV": 0.84, "1.5 eV": 2.4, "2 eV": 4.4, "3 eV": 6.5, "5 eV": 6.9}, "colour_CIELAB": {"L*": 55, "a*": 3, "b*": -5, "C*": 5}, "sunlight_absorbed_by_an_opaque_piece_percent": 59, "daylight_through_a_10_nm_film_percent": 61, "width_of_hyperbolic_range_eV": 0.0, "absorption_of_a_small_sphere_in_water_um2_per_um3": {"400 to 700 nm": 13, "700 to 1350 nm": 20}, "mean_interband_ε2_from_800_to_2500_nm": 1.3}, "ground_state": {"method": "r²SCAN", "program": "dft", "energy_above_hull_meV_per_atom": 7, "magnetic_order": "none"}, "notes_on_the_results": {"notes": ["The free electrons' plasma energy is 4.52 eV (4.6 across c and 4.4 along c). With the transitions between bands, the lowest plasmon lies at 1.40 eV, where the mean ε₁ rises through zero and ε₂, with the free electrons' part, is 2.2. With such a loss a zero counts only if its width is under a fifth of its energy, and this one's width is 0.21 eV, which depends on the assumed damping. By axis, the lowest plasmons are: 1.39 eV across c and 1.43 eV along c.", "Up to 8 eV, the mean ε₂ of the transitions between bands has a local peak of 7.8 at 5.8 eV. It is already over 1 at 0.3 eV, the lowest energy that is looked at, so no onset is given. But it falls under 1 higher up. Counting only energies below 5 eV, it stays there longest from 0.78 eV, and that stretch ends at 1.32 eV. It is over 1 at the plasmon, so no clear window, in which it would stay under 1, opens there.", "Between 0.5 and 5 eV, a small sphere of it in water absorbs with its most prominent peak at 1.26 eV, where its cross-section for each volume is 73 μm² per μm³ and ε is −3.4 + 1.8i. The sphere's plasmon needs ε₁ near −3.5 and a small ε₂.", "From 6.81 eV to 7.53 eV, ε₁ is negative for one polarisation and positive for another. But to count as hyperbolic it has to be larger in size than ε₂ in both, and no such range is 0.05 eV wide. Within that stretch it comes nearest at 7.28 eV, where ε is −1.0 + 7.1i across c and 1.1 + 7.4i along c."]}, "run_times": {"this_property": ["r²SCAN single point with independent-particle optics (16 atoms, 6×6×6 k-mesh, 213 bands, k·p interpolation between the k-points): 2.9 min on 4 vCPUs (AMD EPYC)."]}}